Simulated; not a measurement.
{"material": "Pnma PbCl₂(001) on Pnma GeSe(100)", "family": "junctions of semiconductors and insulators", "design": {"substrate": "GeSe", "film": "PbCl2", "fit": 1}, "method": "One abrupt interface between two stoichiometric slabs in vacuum, at 0 K, with the film strained to the substrate. Indices are on the axes of each space group's standard setting. Each crystal was relaxed beforehand in r²SCAN+rVV10 in VASP. The learned potential PET-MAD ranked its faces and endings, and with D3 chose the arrangement, and but for magnetic metals and some other magnets set the film's thinning and inner displacements and each slab's far face, which DFT holds as they are. r²SCAN+rVV10 in our DFT code (PAW, 480 eV, dipole correction) relaxed up to 6 Å on each side of the interface, and the same atoms of each slab alone, for up to three pairs of endings. The values are those of the pair with the highest work of separation less the cost of its two cuts, which is the potential's less what the bare slabs gain in DFT. Band edges are those of the unstrained bulk crystals in HSE06, plus any spin–orbit shift, lined up by the atoms' potentials in each slab's middle, and followed to the interface along any field there. The spin–orbit shifts of PbCl₂ are HSE06's own, on that build. They're how far the whole zone's edges move, against the mean potential, when the coupling is turned on. The spin–orbit shifts of GeSe are from r²SCAN in VASP.", "check_against_measurements": {"summary": "The valence offsets were compared with published measurements on 103 pairs, whatever face was measured, and the conduction offsets on 40, many of them derived from measured gaps. They were 0.91 and 0.93 eV off (root mean square). Half of the valence offsets were within 0.38 eV, but 19 missed by over 1 eV, and the worst by 3.9 eV. Sorted afterwards, those with a face that is said to be made neutral by a partly filled plane, or with a warning of a field, did no better than predicting no change, and those with a gap of over 6 eV were about 1.2 eV off. The work and the dipole are unchecked. About a fifth of the library was added after this comparison: most of its magnets, ordered alloys and semimetals, every crystal of over 24 atoms, and those with Pr, Nd or a noble gas.", "properties": {"valence offset": {"bar": "missed, with a mean error in a change of 0.92 eV, against a bar of 0.35 and 1.76 for predicting no change", "least_change_taken_as_resolved": "0.95 eV"}, "conduction offset": {"bar": "missed, with a mean error in a change of 0.70 eV, against a bar of 0.35 and 1.42 for predicting no change", "least_change_taken_as_resolved": "0.95 eV"}}}, "warnings": ["Nothing tests how far the two crystals would react in time, or whether this interface could be grown. Other faces, endings or oxygen contents can give very different values."], "caution": "Some of these results are doubtful; see the notes after them.", "substrate": {"formula": "GeSe", "space_group": "Pnma", "lattice_lengths_A": [10.904, 3.785, 4.571], "face": "(100)", "cells_in_the_ending": 1, "outer_planes_before_relaxing": "GeSe, GeSe at 2.6 Å", "on_the_relaxed_bare_face": "each element's outermost atom lies at a depth of 0.0 Å for Ge and 0.2 Å for Se", "hse06_gap_eV": 1.33, "r2scan_rvv10_gap_without_spin_orbit_coupling_eV": 1.04, "spin_orbit_coupling_included": true, "bare_ionisation_energy_eV": 4.96, "bare_electron_affinity_eV": 3.63}, "film": {"formula": "PbCl2", "space_group": "Pnma", "lattice_lengths_A": [7.567, 4.524, 9.055], "face": "(001)", "cells_in_the_ending": 1, "outer_planes_before_relaxing": "Cl, PbCl at 0.7 Å, PbCl at 2.2 Å, Cl at 2.9 Å", "on_the_relaxed_bare_face": "each element's outermost atom lies at a depth of 0.0 Å for Cl and 0.8 Å for Pb", "note": "The lattice lengths are the unstrained crystal's, and the bare levels the strained film's.", "hse06_gap_eV": 4.14, "r2scan_rvv10_gap_without_spin_orbit_coupling_eV": 4.26, "spin_orbit_coupling_included": true, "bare_ionisation_energy_eV": 7.31, "bare_electron_affinity_eV": 3.17}, "fit": "1 cell of PbCl₂(001) on 2 of GeSe(100), with [010] along [001], in 34.6 Å² and 64 atoms; the film is strained by +1.0% and +0.1% in the plane and −0.4% along its normal", "values": {"valence_offset_eV": -2.34, "conduction_offset_eV": 0.47, "work_of_separation_J_per_m2": 0.3, "shortest_distance_across_A": 3.31, "interface_dipole_eV": 0.01, "alignment": "straddling (type I), with the lower conduction edge in GeSe and the higher valence edge in GeSe"}, "standard_errors": {}, "definitions": {"valence_offset_eV": "The film's valence edge less the substrate's.", "conduction_offset_eV": "The film's conduction edge less the substrate's.", "work_of_separation_J_per_m2": "The energy to part the interface into two relaxed slabs, with the film still strained.", "shortest_distance_across_A": "The shortest distance between an atom of the substrate and one of the film.", "interface_dipole_eV": "How far joining raises the film's levels against the substrate's, from where a common vacuum level puts them."}, "search": ["the learned potential PET-MAD, with D3's dispersion, relaxed 32 placings, and has a work of separation of 0.29 J/m² for this one", "GeSe ends, before relaxing and in one cell of its face, in GeSe, GeSe at 2.6 Å", "PbCl₂ ends, before relaxing and in one cell of its face, in Cl, PbCl at 0.7 Å, PbCl at 2.2 Å, Cl at 2.9 Å"], "other_endings": [], "bonding": "shortest distance across 3.31 Å (Cl–Ge, the film's atom first); contacts within 1.17 times their covalent radii and 0.7 Å of both atoms' shortest: none", "structure": {"cell_A": [[0.0, 4.571, 0.0], [-7.571, 0.0, 0.0], [0.0, 0.0, 57.6]], "symbols": "Ge Se Se Ge Ge Se Se Ge Ge Se Se Ge Ge Se Se Ge Ge Se Se Ge Ge Se Se Ge Ge Se Se Ge Ge Se Se Ge Ge Se Se Ge Ge Se Se Ge Cl Pb Cl Cl Pb Cl Cl Pb Cl Cl Pb Cl Cl Pb Cl Cl Pb Cl Cl Pb Cl Cl Pb Cl", "substrate_atoms": 40, "positions_from_the_learned_potential_A": [[-0.95, 2.82, 6.83], [-2.84, 4.54, 7.04], [-0.95, 2.26, 9.31], [-2.84, 0.55, 9.52], [-0.95, 4.04, 12.35], [-2.84, 2.34, 12.62], [-0.95, 0.05, 14.85], [-2.84, 1.75, 15.11], [-0.95, 2.82, 17.8], [-2.84, 4.52, 18.07], [-0.95, 2.23, 20.3], [-2.84, 0.53, 20.57], [-0.95, 4.04, 23.25], [-2.84, 2.34, 23.52], [-0.95, 0.05, 25.75], [-2.84, 1.75, 26.02], [-0.76, 2.82, 28.86], [-2.66, 4.55, 29.05], [-0.76, 2.25, 31.34], [-2.66, 0.54, 31.5], [-4.74, 2.82, 6.83], [-6.63, 4.54, 7.04], [-4.73, 2.26, 9.31], [-6.63, 0.55, 9.52], [-4.73, 4.04, 12.35], [-6.62, 2.34, 12.62], [-4.73, 0.05, 14.85], [-6.62, 1.75, 15.11], [-4.73, 2.82, 17.8], [-6.62, 4.52, 18.07], [-4.73, 2.23, 20.3], [-6.62, 0.53, 20.57], [-4.73, 4.04, 23.25], [-6.62, 2.34, 23.52], [-4.73, 0.05, 25.75], [-6.62, 1.75, 26.02], [-4.55, 2.83, 28.85], [-6.45, 4.55, 29.07], [-4.54, 2.25, 31.34], [-6.44, 0.52, 31.57], [-4.46, 0.59, 50.77], [-6.17, 2.87, 50.01], [-1.76, 2.86, 50.12], [-7.21, 0.59, 48.6], [-2.59, 0.58, 48.6], [-4.61, 2.86, 47.8], [-0.72, 2.87, 46.2], [-6.35, 0.58, 45.61], [-3.29, 0.58, 45.43], [-5.45, 2.87, 44.08], [-2.38, 2.86, 43.89], [-0.43, 0.59, 43.29], [-4.22, 0.59, 41.7], [-6.17, 2.87, 41.1], [-1.66, 2.87, 40.92], [-7.07, 0.58, 39.57], [-2.56, 0.58, 39.38], [-4.51, 2.87, 38.78], [-0.87, 2.87, 37.2], [-6.37, 0.58, 36.5], [-3.41, 0.59, 36.38], [-5.55, 2.87, 34.92], [-2.44, 2.91, 34.94], [-0.65, 0.58, 34.37]], "relaxed_positions_A": [[-0.95, 2.82, 6.83], [-2.84, 4.54, 7.04], [-0.95, 2.26, 9.31], [-2.84, 0.55, 9.52], [-0.95, 4.04, 12.35], [-2.84, 2.34, 12.62], [-0.95, 0.05, 14.85], [-2.84, 1.75, 15.11], [-0.95, 2.82, 17.8], [-2.84, 4.52, 18.07], [-0.95, 2.23, 20.3], [-2.84, 0.53, 20.57], [-0.95, 4.04, 23.25], [-2.84, 2.34, 23.52], [-0.95, 0.05, 25.75], [-2.84, 1.75, 26.02], [-0.79, 2.82, 28.85], [-2.69, 4.55, 29.05], [-0.79, 2.26, 31.33], [-2.69, 0.54, 31.5], [-4.74, 2.82, 6.83], [-6.63, 4.54, 7.04], [-4.73, 2.26, 9.31], [-6.63, 0.55, 9.52], [-4.73, 4.04, 12.35], [-6.62, 2.34, 12.62], [-4.73, 0.05, 14.85], [-6.62, 1.75, 15.11], [-4.73, 2.82, 17.8], [-6.62, 4.52, 18.07], [-4.73, 2.23, 20.3], [-6.62, 0.53, 20.57], [-4.73, 4.04, 23.25], [-6.62, 2.34, 23.52], [-4.73, 0.05, 25.75], [-6.62, 1.75, 26.02], [-4.59, 2.83, 28.84], [-6.48, 4.55, 29.05], [-4.57, 2.27, 31.33], [-6.46, 0.52, 31.55], [-4.47, 0.59, 50.71], [-6.18, 2.87, 49.96], [-1.77, 2.86, 50.07], [-7.21, 0.59, 48.54], [-2.6, 0.58, 48.54], [-4.62, 2.86, 47.74], [-0.73, 2.86, 46.15], [-6.36, 0.57, 45.56], [-3.3, 0.58, 45.37], [-5.45, 2.86, 44.02], [-2.39, 2.86, 43.83], [-0.44, 0.58, 43.23], [-4.23, 0.59, 41.65], [-6.18, 2.87, 41.05], [-1.67, 2.86, 40.86], [-7.08, 0.58, 39.51], [-2.57, 0.57, 39.32], [-4.53, 2.87, 38.74], [-0.89, 2.86, 37.18], [-6.37, 0.57, 36.48], [-3.42, 0.58, 36.35], [-5.57, 2.86, 34.91], [-2.43, 2.9, 34.9], [-0.65, 0.56, 34.36]], "largest_force_eV_per_A": 0.02}, "notes_on_the_results": {"warnings": ["The calculated cell of GeSe differs in shape from its measured one by over 5%, so the fit and the strains may not be the real crystal's.", "The comparison with measurements had no search of the whole zone, and took every spin–orbit shift from r²SCAN, so it doesn't test how the edges of PbCl₂ are found here."]}, "run_times": ["structure search with the learned potential PET-MAD and D3 (64 atoms): 172 s on 16 vCPUs (AMD EPYC).", "r²SCAN+rVV10 potentials and edges of a bulk crystal in our DFT code, 2 runs (8 to 12 atoms): 6 to 7 s each on 16 vCPUs (AMD EPYC).", "HSE06 band edges of a bulk crystal in our DFT code, 2 runs (8 to 12 atoms): 9 to 10 s each on 16 vCPUs (AMD EPYC).", "r²SCAN+rVV10 relaxation of a slab in our DFT code, 3 runs (24 to 64 atoms): 15 to 93 s each on 16 vCPUs (AMD EPYC).", "r²SCAN+rVV10 single point of a slab in our DFT code, 3 runs (24 to 64 atoms): 17 to 106 s each on 16 vCPUs (AMD EPYC).", "HSE06 band edges of GeSe, at listed points and over the zone, in our DFT code (8 atoms): 22 s on 16 vCPUs (Intel Xeon).", "HSE06 band edges of PbCl₂, at listed points and over the zone, in our DFT code (12 atoms): 16 s on 16 vCPUs (AMD EPYC).", "HSE06 band edges of PbCl₂ over the zone, without and with spin–orbit coupling, each started from r²SCAN, in our DFT code (12 atoms): 79 s on 16 vCPUs (Intel Xeon)."]}